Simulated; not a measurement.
{"case": "H as an interstitial at the interface of Ge on Si(001)", "method": "The results below are calculated by density functional theory, and not measured. Each follows the name of its functional. The learned potential PET-MAD relaxed 141 starting structures. From its lowest, the roomiest holes and displacements of the best, r²SCAN in our DFT code (PAW, 500 eV, Gaussian smearing of 0.1 eV) relaxed 35 to 0.02 eV/Å on a shifted 3×3 k-mesh, and gave the listed sites' values on 7×7. The cell keeps the clean superlattice's size. HSE06, also in our DFT code, ran on the whole cell at r²SCAN's structures. Its value is its difference from r²SCAN on 2×2, added to r²SCAN's. Taking that on 2×2 with another shift instead moves the energies and shifts that are given by up to 0.09 eV. Band edges are the bulk crystal's in the same functional, placed in the cell by the potential at its atoms. A site has spin only where a moment is given, but HSE06 also allows it on the others that have no wide gap. Nothing has spin–orbit coupling.", "check_against_measurements": "Eight partition energies, of B, P and As between Si or Ge and SiGe and of Be and Zn at junctions on GaAs and InP, were compared with values worked out from measured concentrations, after scaling to the measured alloy where that differed. r²SCAN had the preferred side right in all eight and missed them by 0.05 eV (root mean square), and HSE06 by 0.07 eV, against 0.12 eV for guessing no preference. Arsenic was tested only against Ge, and the values on Si are means over two ordered alloys, of which that with 25% Ge gave P no preference. No measurement tested the segregation energies to the interface itself, the shifts, the offsets, any interstitial, any other dopant or host, or any other sort of junction.", "numerical_checks": "In 13 cases at such junctions, r²SCAN single points in VASP came within 0.02 eV of our DFT code's for one segregation energy each and any shift, and a finer k-mesh moved those by up to 0.02 eV. A longer search found no lower site for that energy. In eight more, with Li, Na, Cu, Br, Tl, Pb, Sc and Cd, r²SCAN in VASP came within 0.03 eV.", "limits": "This is one ordered interface at 0 K, with one dopant atom in each cell. It has no steps, dislocations, vacancies, clusters or second phases, which can dominate a real sample, and nothing tests whether so much of the dopant would dissolve.", "interface": "Calculated figures here are r²SCAN's, unless another method is named. The cell is a coherent (001) superlattice of 27 Å of Si and 29 Å of Ge, in the diamond structure, at r²SCAN's lattice constant of Si (a = 5.444 Å). The Ge is compressed by 4.1% in the plane. In r²SCAN the clean cell has a gap of only 0.17 eV on a k-mesh through Γ, so a small shift of the bands can move charge between the layers. The atoms and the period were relaxed in r²SCAN from the ideal lattice's sites. No intermixed or stepped interface was tried, and there are no dislocations.", "definitions": "The segregation energy is that of the cell with H on the lowest site found at the interface, less that with it on the lowest found in one side's interior, both as an interstitial. It is negative where the dopant prefers the interface, which reaches from about 2.7 Å under the boundary to 2.9 Å over it. The boundary is the height at which Si, below, meets Ge. The energies in sites count from that lowest site at the interface. Every cell is neutral and has one dopant, so in an interior too the dopants form a sheet. Its carriers can pass to the other side, 1 to 2 nm away, so that reference isn't a bulk crystal's at a set Fermi level. The shift is the rise that the dopant gives to the bands of Ge against those of Si, from the electrostatic potential at each side's deep atoms, followed along its slope to the boundary. Only one of the cell's two interfaces is doped. An offset is the edge of Ge less that of Si. H was also tried in place of Ge or Si, with DFT only where the potential put that near the lowest. Sites that replace different atoms are compared at the chemical potentials that the crystals Si and Ge set.", "warnings": ["There is no value at a lower density, so how far the results are from a lone dopant's is untested."], "dopant_density_in_1e14_per_cm2": 1.69, "segregation_energy_eV": {"from the interior of Si": {"r2SCAN": -0.02, "HSE06": -0.09}, "from the interior of Ge": {"r2SCAN": -0.25, "HSE06": -0.25}}, "band_offset_shift_eV": {"r2SCAN": null, "HSE06": null}, "lowest_site_at_the_interface": {"relaxed_in": "r2SCAN", "place": "the interface", "sort": "as an interstitial", "height_over_the_boundary_A": -1.8, "neighbours": "1 Si at 1.59 Å"}, "partition_energy_eV": {"inside Ge less inside Si": {"r2SCAN": 0.23, "HSE06": 0.16}}, "band_offsets_eV": {"r2SCAN": {"clean": {"valence": 0.81, "conduction": 0.32}}, "HSE06": {"clean": {"valence": 0.87, "conduction": 0.27}}}, "sites": [{"relaxed_in": "r2SCAN", "place": "the interior of Si", "sort": "as an interstitial", "height_over_the_boundary_A": -13.6, "neighbours": "2 Si at 1.61 Å", "counts_as_the_interface": false, "energy_eV": {"r2SCAN": 0.02, "HSE06": 0.09}}, {"relaxed_in": "r2SCAN", "place": "the interface", "sort": "as an interstitial", "height_over_the_boundary_A": -2.7, "neighbours": "2 Si at 1.61 Å", "counts_as_the_interface": true, "energy_eV": {"r2SCAN": 0.06, "HSE06": 0.13}, "band_offset_shift_eV": {"r2SCAN": null, "HSE06": null}}, {"relaxed_in": "r2SCAN", "place": "the interface", "sort": "as an interstitial", "height_over_the_boundary_A": -1.8, "neighbours": "1 Si at 1.59 Å", "counts_as_the_interface": true, "energy_eV": {"r2SCAN": 0.0, "HSE06": 0.0}, "band_offset_shift_eV": {"r2SCAN": null, "HSE06": null}}, {"relaxed_in": "r2SCAN", "place": "the interface", "sort": "as an interstitial", "height_over_the_boundary_A": -1.3, "neighbours": "2 Si at 1.60 to 1.62 Å", "counts_as_the_interface": true, "energy_eV": {"r2SCAN": 0.1}, "band_offset_shift_eV": {"r2SCAN": null}}, {"relaxed_in": "r2SCAN", "place": "the interface", "sort": "as an interstitial", "height_over_the_boundary_A": 0.0, "neighbours": "1 Si at 1.59 Å and 1 Ge at 1.67 Å", "counts_as_the_interface": true, "energy_eV": {"r2SCAN": 0.14}, "band_offset_shift_eV": {"r2SCAN": null}}, {"relaxed_in": "r2SCAN", "place": "the interior of Ge", "sort": "as an interstitial", "height_over_the_boundary_A": 13.1, "neighbours": "2 Ge at 1.65 Å", "counts_as_the_interface": false, "energy_eV": {"r2SCAN": 0.26}}, {"relaxed_in": "r2SCAN", "place": "the interior of Ge", "sort": "as an interstitial", "height_over_the_boundary_A": 15.6, "neighbours": "1 Ge at 1.65 Å", "moment_muB": {"r2SCAN": 0.4}, "counts_as_the_interface": false, "energy_eV": {"r2SCAN": 0.25, "HSE06": 0.25}}], "change_in_an_electrons_potential_energy": {"about": "In r²SCAN, with the dopant on that lowest site: the median over the other atoms in slices of 4 Å, against the deep atoms of Si.", "height_over_the_boundary_A": [-26, -22, -18, -14, -10, -6, -2, 2, 7, 10, 14, 18, 22, 25, 28], "eV": [-0.21, -0.15, -0.08, -0.01, 0.06, 0.12, 0.14, -0.03, -0.22, -0.29, -0.32, -0.32, -0.31, -0.27, -0.24]}, "why_null": ["For r²SCAN's shift, HSE06's shift and a shift in sites: the doped cell has a partly filled band or bent bands, so that the shift depends on where it's read."], "structures": {"about": "Cartesian positions in Å, both relaxed in r²SCAN. The doped one has the lowest site at the interface, and began from PET-MAD's relaxed structure. Atoms count from 1.", "cell": [[7.6995, 0.0, 0.0], [0.0, 7.6995, 0.0], [0.0, 0.0, 56.3538]], "boundary_z": 27.24, "clean": ["Si -0.001 0.001 0.698", "Si -0.001 3.850 0.698", "Si 3.849 0.000 0.698", "Si 3.849 3.850 0.699", "Si 1.924 0.000 2.054", "Si 1.924 3.850 2.054", "Si 5.774 0.000 2.054", "Si 5.774 3.850 2.054", "Si 1.924 1.925 3.415", "Si 1.924 5.775 3.416", "Si 5.774 1.925 3.415", "Si 5.774 5.775 3.416", "Si -0.001 1.925 4.776", "Si -0.001 5.775 4.776", "Si 3.849 1.925 4.776", "Si 3.849 5.775 4.776", "Si -0.001 0.000 6.136", "Si -0.001 3.850 6.136", "Si 3.849 0.000 6.137", "Si 3.849 3.850 6.136", "Si 1.924 0.000 7.497", "Si 1.924 3.850 7.497", "Si 5.774 0.001 7.497", "Si 5.774 3.850 7.497", "Si 1.924 1.925 8.858", "Si 1.924 5.775 8.857", "Si 5.774 1.926 8.857", "Si 5.774 5.775 8.857", "Si -0.001 1.925 10.218", "Si -0.001 5.775 10.218", "Si 3.849 1.925 10.218", "Si 3.849 5.775 10.218", "Si -0.001 0.000 11.578", "Si -0.001 3.850 11.578", "Si 3.849 0.000 11.578", "Si 3.849 3.850 11.578", "Si 1.924 0.000 12.939", "Si 1.924 3.850 12.939", "Si 5.774 0.000 12.939", "Si 5.774 3.850 12.939", "Si 1.924 1.925 14.299", "Si 1.924 5.775 14.299", "Si 5.774 1.925 14.299", "Si 5.774 5.775 14.299", "Si -0.001 1.925 15.660", "Si -0.001 5.774 15.660", "Si 3.849 1.925 15.660", "Si 3.849 5.775 15.660", "Si -0.001 0.000 17.020", "Si -0.001 3.850 17.020", "Si 3.849 0.000 17.020", "Si 3.849 3.850 17.020", "Si 1.924 0.000 18.381", "Si 1.924 3.850 18.381", "Si 5.774 0.000 18.381", "Si 5.774 3.850 18.381", "Si 1.925 1.925 19.741", "Si 1.924 5.775 19.741", "Si 5.774 1.925 19.741", "Si 5.774 5.775 19.741", "Si 0.000 1.924 21.102", "Si -0.001 5.774 21.102", "Si 3.850 1.924 21.102", "Si 3.849 5.774 21.101", "Si -0.001 -0.001 22.462", "Si -0.001 3.849 22.462", "Si 3.849 -0.001 22.462", "Si 3.849 3.849 22.462", "Si 1.924 -0.001 23.822", "Si 1.924 3.849 23.823", "Si 5.773 0.000 23.822", "Si 5.774 3.849 23.823", "Si 1.924 1.924 25.184", "Si 1.925 5.774 25.184", "Si 5.774 1.924 25.184", "Si 5.774 5.774 25.184", "Si -0.001 1.924 26.540", "Si 0.000 5.774 26.540", "Si 3.849 1.924 26.540", "Si 3.849 5.774 26.540", "Ge -0.002 -0.001 27.943", "Ge -0.001 3.849 27.943", "Ge 3.848 -0.001 27.943", "Ge 3.849 3.849 27.943", "Ge 1.923 0.000 29.405", "Ge 1.924 3.849 29.405", "Ge 5.773 -0.001 29.405", "Ge 5.774 3.850 29.404", "Ge 1.925 1.925 30.861", "Ge 1.925 5.774 30.861", "Ge 5.775 1.925 30.861", "Ge 5.775 5.774 30.861", "Ge 0.000 1.925 32.319", "Ge 0.000 5.775 32.319", "Ge 3.850 1.925 32.318", "Ge 3.850 5.774 32.319", "Ge -0.001 0.000 33.777", "Ge -0.001 3.850 33.777", "Ge 3.849 0.000 33.776", "Ge 3.848 3.849 33.777", "Ge 1.924 0.001 35.235", "Ge 1.924 3.850 35.235", "Ge 5.774 0.000 35.235", "Ge 5.774 3.850 35.235", "Ge 1.925 1.925 36.694", "Ge 1.924 5.775 36.692", "Ge 5.775 1.925 36.693", "Ge 5.774 5.775 36.693", "Ge 0.000 1.924 38.151", "Ge -0.001 5.775 38.151", "Ge 3.850 1.926 38.151", "Ge 3.849 5.775 38.151", "Ge 0.000 0.000 39.610", "Ge -0.001 3.850 39.609", "Ge 3.849 0.001 39.609", "Ge 3.849 3.851 39.609", "Ge 1.925 0.001 41.067", "Ge 1.924 3.851 41.067", "Ge 5.774 0.000 41.067", "Ge 5.774 3.850 41.067", "Ge 1.924 1.926 42.525", "Ge 1.924 5.775 42.525", "Ge 5.774 1.925 42.525", "Ge 5.774 5.774 42.526", "Ge -0.001 1.926 43.983", "Ge -0.001 5.775 43.983", "Ge 3.849 1.925 43.983", "Ge 3.849 5.775 43.983", "Ge 0.000 0.001 45.441", "Ge 0.000 3.850 45.441", "Ge 3.850 0.000 45.441", "Ge 3.850 3.850 45.442", "Ge 1.925 0.000 46.899", "Ge 1.925 3.849 46.899", "Ge 5.775 0.001 46.899", "Ge 5.775 3.851 46.900", "Ge 1.924 1.925 48.357", "Ge 1.924 5.774 48.357", "Ge 5.773 1.926 48.357", "Ge 5.774 5.776 48.357", "Ge -0.001 1.925 49.815", "Ge 0.000 5.775 49.816", "Ge 3.849 1.925 49.816", "Ge 3.849 5.775 49.815", "Ge 0.000 0.001 51.274", "Ge 0.000 3.850 51.273", "Ge 3.850 0.000 51.273", "Ge 3.850 3.851 51.273", "Ge 1.925 0.001 52.732", "Ge 1.925 3.850 52.731", "Ge 5.775 0.000 52.731", "Ge 5.775 3.850 52.731", "Ge 1.924 1.926 54.187", "Ge 1.924 5.775 54.187", "Ge 5.774 1.925 54.187", "Ge 5.774 5.775 54.187", "Ge -0.001 1.925 55.649", "Ge -0.001 5.775 55.649", "Ge 3.849 1.925 55.649", "Ge 3.849 5.775 55.649"], "doped": ["Si 0.006 0.014 0.670", "Si 0.006 3.864 0.670", "Si 3.856 0.014 0.670", "Si 3.856 3.864 0.669", "Si 1.931 0.012 2.024", "Si 1.931 3.861 2.024", "Si 5.781 0.012 2.024", "Si 5.781 3.861 2.024", "Si 1.931 1.936 3.384", "Si 1.931 5.785 3.384", "Si 5.781 1.936 3.384", "Si 5.781 5.785 3.384", "Si 0.006 1.933 4.742", "Si 0.006 5.783 4.743", "Si 3.856 1.933 4.743", "Si 3.856 5.783 4.743", "Si 0.006 0.007 6.101", "Si 0.006 3.857 6.101", "Si 3.856 0.007 6.102", "Si 3.856 3.857 6.102", "Si 1.931 0.005 7.460", "Si 1.931 3.854 7.460", "Si 5.781 0.005 7.460", "Si 5.781 3.854 7.460", "Si 1.931 1.929 8.819", "Si 1.930 5.779 8.819", "Si 5.781 1.929 8.819", "Si 5.781 5.779 8.819", "Si 0.006 1.926 10.179", "Si 0.006 5.776 10.179", "Si 3.856 1.926 10.178", "Si 3.856 5.776 10.176", "Si 0.006 0.000 11.538", "Si 0.006 3.850 11.538", "Si 3.856 0.000 11.536", "Si 3.856 3.851 11.535", "Si 1.932 -0.003 12.896", "Si 1.932 3.848 12.895", "Si 5.780 -0.003 12.896", "Si 5.779 3.848 12.895", "Si 1.933 1.923 14.253", "Si 1.932 5.771 14.256", "Si 5.778 1.923 14.253", "Si 5.780 5.771 14.256", "Si 0.006 1.922 15.607", "Si 0.006 5.769 15.613", "Si 3.856 1.919 15.616", "Si 3.856 5.769 15.617", "Si 0.006 -0.002 16.964", "Si 0.006 3.841 16.971", "Si 3.856 -0.007 16.977", "Si 3.856 3.842 16.976", "Si 1.924 -0.006 18.329", "Si 1.928 3.839 18.333", "Si 5.788 -0.006 18.329", "Si 5.784 3.839 18.333", "Si 1.929 1.913 19.695", "Si 1.920 5.767 19.684", "Si 5.783 1.913 19.695", "Si 5.792 5.767 19.684", "Si 0.006 1.914 21.060", "Si 0.006 5.754 21.064", "Si 3.856 1.920 21.051", "Si 3.856 5.777 21.015", "Si 0.006 -0.016 22.419", "Si 0.006 3.828 22.435", "Si 3.856 -0.020 22.396", "Si 3.856 3.868 22.376", "Si 1.943 -0.042 23.769", "Si 1.960 3.830 23.762", "Si 5.769 -0.042 23.769", "Si 5.752 3.830 23.762", "Si 2.000 1.890 25.096", "Si 1.930 5.745 25.147", "Si 5.712 1.890 25.096", "Si 5.782 5.745 25.147", "Si 0.006 2.272 26.276", "Si 0.006 5.845 26.512", "Si 3.856 1.903 26.512", "Si 3.856 5.786 26.497", "Ge 0.006 0.159 27.825", "Ge 0.006 3.952 28.001", "Ge 3.856 -0.004 27.926", "Ge 3.856 3.855 27.896", "Ge 1.898 0.050 29.339", "Ge 1.956 3.889 29.399", "Ge 5.814 0.050 29.339", "Ge 5.756 3.889 29.399", "Ge 1.941 1.949 30.837", "Ge 1.931 5.831 30.829", "Ge 5.771 1.949 30.837", "Ge 5.781 5.831 30.829", "Ge 0.006 1.964 32.282", "Ge 0.006 5.812 32.285", "Ge 3.856 1.962 32.301", "Ge 3.856 5.846 32.290", "Ge 0.006 0.038 33.746", "Ge 0.006 3.885 33.747", "Ge 3.856 0.047 33.771", "Ge 3.856 3.903 33.738", "Ge 1.925 0.042 35.213", "Ge 1.934 3.894 35.203", "Ge 5.788 0.042 35.213", "Ge 5.778 3.894 35.203", "Ge 1.931 1.969 36.665", "Ge 1.929 5.813 36.668", "Ge 5.782 1.969 36.665", "Ge 5.783 5.813 36.668", "Ge 0.006 1.969 38.125", "Ge 0.006 5.812 38.127", "Ge 3.856 1.964 38.123", "Ge 3.856 5.813 38.123", "Ge 0.007 0.040 39.580", "Ge 0.007 3.888 39.586", "Ge 3.856 0.037 39.581", "Ge 3.856 3.887 39.581", "Ge 1.931 0.036 41.039", "Ge 1.933 3.885 41.042", "Ge 5.781 0.036 41.039", "Ge 5.780 3.885 41.042", "Ge 1.932 1.959 42.498", "Ge 1.932 5.810 42.498", "Ge 5.781 1.959 42.498", "Ge 5.781 5.810 42.498", "Ge 0.007 1.956 43.956", "Ge 0.007 5.806 43.956", "Ge 3.856 1.956 43.957", "Ge 3.856 5.807 43.956", "Ge 0.007 0.030 45.414", "Ge 0.007 3.880 45.414", "Ge 3.856 0.030 45.415", "Ge 3.856 3.881 45.414", "Ge 1.931 0.027 46.873", "Ge 1.931 3.877 46.872", "Ge 5.781 0.027 46.873", "Ge 5.781 3.877 46.872", "Ge 1.931 1.951 48.331", "Ge 1.931 5.801 48.331", "Ge 5.781 1.951 48.331", "Ge 5.781 5.801 48.331", "Ge 0.007 1.948 49.789", "Ge 0.007 5.798 49.789", "Ge 3.856 1.948 49.789", "Ge 3.856 5.798 49.789", "Ge 0.006 0.022 51.247", "Ge 0.006 3.872 51.247", "Ge 3.856 0.022 51.247", "Ge 3.856 3.872 51.247", "Ge 1.931 0.019 52.705", "Ge 1.931 3.869 52.705", "Ge 5.781 0.019 52.705", "Ge 5.781 3.869 52.705", "Ge 1.931 1.943 54.160", "Ge 1.931 5.793 54.160", "Ge 5.781 1.943 54.160", "Ge 5.781 5.793 54.160", "Ge 0.006 1.940 55.621", "Ge 0.006 5.790 55.621", "Ge 3.856 1.940 55.621", "Ge 3.856 5.790 55.621", "H 0.006 3.582 25.383"]}, "run_times": ["r²SCAN relaxation in our DFT code, 36 runs (160 to 161 atoms): 106 to 1,283 s each on 16 vCPUs (AMD EPYC).", "search of the dopant's sites with the learned potential PET-MAD (160 atoms): 278 s on 16 vCPUs (Intel Xeon).", "r²SCAN single point in our DFT code, 18 runs (2 to 161 atoms): 8 to 355 s each on 16 vCPUs (AMD EPYC).", "r²SCAN single point in our DFT code, 7 runs (160 to 161 atoms): 168 to 249 s each on 32 vCPUs (AMD EPYC).", "r²SCAN relaxation in our DFT code (161 atoms): 307 s on 32 vCPUs (AMD EPYC).", "r²SCAN single point in our DFT code, 2 runs (161 atoms): 464 to 1,262 s each on 60 vCPUs (AMD EPYC, Intel Xeon).", "HSE06 single point in our DFT code, 11 runs (160 to 161 atoms): 86 to 504 s each on 32 vCPUs (AMD EPYC).", "r²SCAN band edges of a bulk crystal in our DFT code, 4 runs (2 atoms): 4 to 6 s each on 16 vCPUs (AMD EPYC).", "HSE06 band edges of a bulk crystal in our DFT code, 2 runs (2 atoms): 6 to 8 s each on 16 vCPUs (AMD EPYC)."]}